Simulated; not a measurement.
{"formula": "NiCoSe2", "space_group": "P-4m2", "property": "plasma frequency and Fermi velocity", "method": {"name": "r²SCAN+rVV10", "program": "The DFT code and BoltzTraP2 26.3.1", "known_error": "In our tests on 28 metals, its plasma frequencies missed the measured ones by 13% in the median and were mostly too high, most of all in the magnets Fe and FeSn, at 1.7 and 2.6 times the measured."}, "notes": ["BoltzTraP2 interpolated the bands from 840 irreducible k-points. The sums over the Fermi surface are at 300 K, without spin–orbit coupling. The plasma frequency is Drude's, unscreened. All electrons are taken to have one mean free path λ, which isn't calculated. Correlations that make electrons heavier are left out.", "These are the figures of the magnetic order that is given, and can change much with that order.", "The remaining notes are on the crystal's structure and ground state.", "Without a U, r²SCAN+rVV10 can turn an insulating sulfide or selenide with moments into a metal, as r²SCAN did GaV₄S₈ in our tests, though most such metals had no gap in HSE06 either.", "r²SCAN+rVV10 can give a metal moments that are too large, or that the real one lacks, and can choose the wrong order."], "caution": "The crystal's structure or ground state is in some doubt; see the notes after the results.", "structure": {"cell": {"a": 3.699, "c": 5.36}, "sites": [["Ni", "1a", 0, 0, 0], ["Co", "1b", 0.5, 0.5, 0], ["Se", "2g", 0, 0.5, 0.2656]], "relaxed_in": "r²SCAN+rVV10", "starting_structure": "a calculated one from the Alexandria database"}, "values": {"plasma_frequency_eV": 1.68, "rms_fermi_velocity_1e5_m_per_s": 1.92, "resistivity_times_mean_free_path_1e-16_ohm_m2": 39.5, "lowest_plasma_frequency_eV": 0.84, "highest_plasma_frequency_eV": 1.97, "resistivity_times_mean_free_path_along_best_axis_1e-16_ohm_m2": 30.2, "resistivity_times_mean_free_path_along_worst_axis_1e-16_ohm_m2": 102, "spin_polarisation_of_current_percent": 6}, "ground_state": {"method": "r²SCAN+rVV10", "program": "dft", "energy_above_hull_meV_per_atom": 88, "magnetic_order": "ferrimagnetic"}, "notes_on_the_results": {"notes": ["The plasma frequency is 1.97 eV in the ab plane and 0.84 along c, with a root mean square of 1.68.", "The resistivity times λ is 30.2 × 10⁻¹⁶ Ω m² in the ab plane and 102 along c, with a harmonic mean of 39.5.", "The mean plasma frequency is 1.22 eV for the majority spin and 1.15 eV for the minority spin, which add in squares. In these sums the two spins have 0.31 and 0.23 states per eV and atom, with root-mean-square velocities of 1.85 and 2.00 × 10⁵ m/s. With one relaxation time, the current's spin polarisation is 6%, in favour of the majority spin.", "The remaining notes are on the crystal's structure and ground state.", "Another structure of this formula, one from the Materials Project in space group P-3m1, lies 18 meV per atom below the crystal."]}, "run_times": {"this_property": ["r²SCAN+rVV10 single point with band energies, 8 runs (8 atoms, 600 k-points, spin-polarised): from 36 s (bands at 320 k-points) to 1.7 min (bands at 66 k-points) on 16 vCPUs, summing to 8.8 min.", "BoltzTraP2, band interpolation and Boltzmann transport, 4 runs (8 atoms, 14 bands): from 5 s (66 irreducible k-points) to 11 s (840 irreducible k-points) on 4 vCPUs (AMD EPYC), summing to 29 s.", "Together these used 2.4 vCPU-hours."]}}